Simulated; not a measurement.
{"formula": "La2Zn4In3Al", "space_group": "P-4m2", "property": "electric field gradients and quadrupole couplings", "method": {"name": "r²SCAN", "program": "dft", "known_error": "In our tests on 74 crystals, 83 quadrupole couplings of various elements lay typically 10% from the measured ones, and within 25% four times in five, though small ones can be far off."}, "notes": ["The gradients are for atoms at rest. Vzz is the tensor's principal value of largest size. A coupling is the size of eQVzz/h, for the isotope's tabulated quadrupole moment Q (Stone, IAEA, INDC(NDS)-0833, 2021). A site's number counts its element's sites in the structure's order.", "Spin–orbit coupling is left out, which can move the gradients at and beside In. In our tests it moved some heavy elements' by next to nothing, and Bi's in Bi₂Se₃ by over half."], "structure": {"cell": {"a": 4.442, "c": 11.213}, "sites": [["La", "2g", 0, 0.5, 0.2514], ["Zn", "1a", 0, 0, 0], ["Zn", "1b", 0.5, 0.5, 0], ["Zn", "2g", 0, 0.5, 0.6337], ["In", "1c", 0.5, 0.5, 0.5], ["In", "2g", 0, 0.5, 0.8657], ["Al", "1d", 0, 0, 0.5]], "relaxed_in": "r²SCAN", "starting_structure": "a calculated one from the Alexandria database"}, "values": {"sites": {"La": {"Vzz_1e21_V_per_m2": 5.48, "asymmetry": 0.12, "isotope": "139La", "quadrupole_coupling_size_MHz": 27.3, "highest_NQR_line_MHz": 5.85}, "Zn1": {"Vzz_1e21_V_per_m2": -3.22, "asymmetry": 0.0, "isotope": "67Zn", "quadrupole_coupling_size_MHz": 9.49, "highest_NQR_line_MHz": 2.85}, "Zn2": {"Vzz_1e21_V_per_m2": -3.1, "asymmetry": 0.0, "isotope": "67Zn", "quadrupole_coupling_size_MHz": 9.16, "highest_NQR_line_MHz": 2.75}, "Zn3": {"Vzz_1e21_V_per_m2": -0.36, "asymmetry": 0.23, "isotope": "67Zn", "quadrupole_coupling_size_MHz": 1.06, "highest_NQR_line_MHz": 0.313}, "In1": {"Vzz_1e21_V_per_m2": -10.3, "asymmetry": 0.0, "isotope": "115In", "quadrupole_coupling_size_MHz": 191, "highest_NQR_line_MHz": 31.9}, "In2": {"Vzz_1e21_V_per_m2": 0.91, "asymmetry": 0.09, "isotope": "115In", "quadrupole_coupling_size_MHz": 17.0, "highest_NQR_line_MHz": 2.84}, "Al": {"Vzz_1e21_V_per_m2": -2.23, "asymmetry": 0.0, "Vzz_axis": "along c", "isotope": "27Al", "quadrupole_coupling_size_MHz": 7.92, "highest_NQR_line_MHz": 2.38}}}, "ground_state": {"method": "r²SCAN", "program": "dft", "energy_above_hull_meV_per_atom": 44, "magnetic_order": "none"}, "notes_on_the_results": {"notes": ["By Löwdin's projections, Al's p orbital along the axis of Vzz holds 1.03 electrons, and the two across it 0.78 each on average. These counts move charge from anions to cations, so they compare only between sites with like neighbours, and to about 0.03 electron. In our tests such counts followed large changes of a gradient, but not always those of about 10%.", "At La, Zn1, Zn2, Zn3, In1 and In2, a coarser mesh of k-points may change the gradient by up to a quarter, or by 0.04 × 10²¹ V/m² where it is small."]}, "run_times": {"this_property": ["r²SCAN single point with electric field gradients (10 atoms, 1,690 k-points): 25 s on 16 vCPUs (AMD EPYC).", "r²SCAN single point with electric field gradients (10 atoms, 784 k-points): 49 s on 4 vCPUs (AMD EPYC).", "r²SCAN single point (10 atoms, 384 k-points): 39 s on 4 vCPUs (AMD EPYC).", "Together these used 13 vCPU-minutes."]}}